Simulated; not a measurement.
{"formula": "Ca3Al2N4", "space_group": "C2/c", "property": "point defect", "of": {"defect": "Al on Ca's site", "site": ["Ca", "4e", 0, 0.1014, 0.25]}, "method": {"name": "HSE06 supercell at one k-point, with the atoms held where r²SCAN left them after a search in PBEsol, and corrected for its size", "program": "VASP 6.6.1, with our DFT code for the band gap and the permittivities, and pydefect 0.10.1 for the correction", "known_error": "This sort of defect wasn't checked systematically, but donors' levels deeper than 0.1 eV were 0.3 eV from measured ones on average, and anion vacancies' 0.5 eV."}, "notes": ["The remaining notes are on the crystal's structure and ground state.", "The gap in r²SCAN is typically 20 to 30% too narrow, by our tests."], "caution": "Some of these results are doubtful; see the notes after them.", "values": {"host_band_gap_eV": 3.75, "stable_charges": [1, 0, -1], "transition_levels": [{"charges": "+1/0", "above_valence_band_eV": 2.91, "below_conduction_band_eV": 0.83}, {"charges": "0/-1", "above_valence_band_eV": 3.25, "below_conduction_band_eV": 0.5}]}, "structure": {"cell": {"a": 10.553, "b": 8.23, "c": 5.495, "beta": 92.14}, "sites": [["Ca", "4e", 0, 0.1014, 0.25], ["Ca", "8f", 0.1157, 0.362, 0.546], ["Al", "8f", 0.2047, 0.1187, 0.912], ["N", "8f", 0.1221, 0.319, 0.0194], ["N", "8f", 0.1632, 0.0734, 0.5817]], "relaxed_in": "r²SCAN", "starting_structure": "a measured one from the Crystallography Open Database"}, "ground_state": {"method": "r²SCAN", "program": "our DFT code", "energy_above_hull_meV_per_atom": 0, "magnetic_order": "none"}, "notes_on_the_results": {"notes": ["Charges from +1 to −1 were calculated, in a supercell of 72 atoms whose images lie 9.9 Å apart. There, at one mean-value k-point, away from Γ, VASP relaxed ten defect structures with PBEsol, and then, with r²SCAN, the best at each charge that the defect held. A relaxation stops, often at its first step in the second functional, once it is predicted to gain under 4 meV more in the first or 8 meV in the second, and that gain is counted. One that runs out of steps may have up to 50 meV left. The size correction (after Kumagai and Oba) uses a static permittivity of 15 to 20 by axis. Of two sites it is on the one that is lowest at a charge of +1, by 0.89 eV in PBEsol. Its other charges were started only there, and on another site its levels may differ.", "VASP then ran HSE06 on three of the defect's structures and on the perfect cell, with the atoms held. Those are the states that were stable in r²SCAN or might become so, and the hybrid hasn't tested any other charge. The valence-band top is the perfect cell's highest level, moved by r²SCAN's step from its k-point to the true top, and the gap of 3.7 eV is HSE06's by our DFT code.", "As the Fermi level rises through the gap, the defect's charge goes from +1 to 0, then −1. (+1/0) lies 2.91 eV above the valence-band top and 0.83 eV below the conduction-band bottom. (0/−1) lies 3.25 eV above the valence-band top and 0.50 eV below the conduction-band bottom.", "Counting from the valence-band top, the study from r²SCAN's energies, in the same gap, has (+1/0) at 2.87 eV; (0/−1) at 3.32 eV.", "At a charge of +1, it has 4 N at 1.95 to 2.28 Å, 4 Al at 2.67 to 2.85 Å and 2 Ca at 3.08 Å, where Ca had 6 N at 2.45 to 2.57 Å, 4 Al at 2.91 to 2.93 Å and 2 Ca at 2.93 Å (of which 2 N are now 2.82 Å away), and lies 0.4 Å off the site. At a charge of 0, with one unpaired electron and 36% of the atoms' spin on one Al, it has 3 N at 1.95 to 2.04 Å, 4 Al at 2.52 to 2.88 Å and 2 Ca at 2.92 to 3.04 Å, where Ca had 6 N at 2.45 to 2.57 Å, 4 Al at 2.91 to 2.93 Å and 2 Ca at 2.93 Å (of which 3 N are now 2.91 to 3.12 Å away), and lies 0.6 Å off the site. At a charge of −1, it has 3 N at 2.01 to 2.09 Å, 4 Al at 2.55 to 2.93 Å and 2 Ca at 2.84 to 2.93 Å, where Ca had 6 N at 2.45 to 2.57 Å, 4 Al at 2.91 to 2.93 Å and 2 Ca at 2.93 Å (of which 3 N are now 3.05 to 3.24 Å away), and lies 0.6 Å off the site.", "Places off the site weren't searched at a charge of +1, and so small an ion may lie lower at one. Only the nearest neighbours are listed, so longer bonds may be left out.", "HSE06 often makes so wide a gap too narrow, by a few tenths of an eV or, in the widest, by over 2 eV, so levels may lie further from one edge or both than is given, and one just inside the true gap may be missed.", "Another form of this crystal is 5 meV per atom lower, so this one may be unstable to a distortion that this supercell can't hold."]}, "run_times": {"this_property": ["Our DFT code, r²SCAN single point (18 atoms, 48 k-points): 7 s on 4 vCPUs (AMD EPYC).", "Our DFT code, HSE06 single point with band energies (18 atoms, 50 k-points, bands at 2 k-points): 86 s on 16 vCPUs (AMD EPYC).", "Our DFT code, r²SCAN single point with band energies (18 atoms, 90 k-points, bands at 4 k-points): 13 s on 4 vCPUs (AMD EPYC).", "Our DFT code, r²SCAN DFPT Γ-point phonons, permittivity and Born charges with their ground state (18 atoms, 72 k-points, further k-points of its own for the field's response): 33 s on 16 vCPUs (AMD EPYC).", "pydefect, finite-size charge corrections, 11 runs: 2 to 3 s each on 4 vCPUs, summing to 27 s.", "Its runs, timed or not, include those on the perfect crystal, and the semilocal search for the defect's structures."]}}